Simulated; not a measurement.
{"material": "amorphous Zr₇₃Si₂₇ oxide", "nominal_atomic_percent": {"O": 66.67, "Si": 9.0, "Zr": 24.33}, "how_its_cells_were_made": "The learned potential PET-MAD-S 1.6 cooled 6 melts of about 100 atoms (starting temperature 3800 to 4100 K) at 83 to 91 K/ps, with its pressure corrected to DFT's, to 45% of their starting temperature, and then to 300 K in a few ps. VASP, in r²SCAN+rVV10 without spin, then relaxed each glass's atoms and volume at 0 K. Springs kept the hot anions from pairing. So fast a quench leaves more disorder than a real glass has, and the composition may really crystallise or unmix.", "cell": "Number 1 of 6. One cell's values scatter about the glass's.", "atoms_in_the_cell": {"O": 66, "Si": 9, "Zr": 24}, "structure": {"method": "A learned potential's quench, last relaxed in r²SCAN+rVV10 by our DFT code.", "cubic_cell_side_angstrom": 10.756, "positions_angstrom": {"O": [[1.95, 1.89, 6.64], [9.76, 9.61, 4.05], [2.67, 10.42, 7.64], [0.6, 4.06, 5.95], [7.49, 9.65, 10.13], [1.09, 7.0, 9.39], [9.15, 1.14, 2.83], [0.54, 9.51, 9.85], [6.75, 3.78, 10.12], [9.67, 3.89, 8.22], [6.78, 5.13, 4.9], [6.4, 10.01, 5.47], [7.75, 2.8, 7.12], [5.42, 7.73, 1.95], [3.21, 7.92, 7.34], [3.94, 3.26, 7.17], [3.51, 3.91, 10.69], [0.54, 0.92, 4.54], [3.43, 5.27, 5.91], [5.08, 7.7, 5.66], [9.69, 9.26, 1.27], [3.43, 8.44, 3.57], [6.67, 2.41, 4.72], [6.61, 1.25, 0.55], [7.67, 0.29, 8.02], [1.12, 0.07, 1.28], [8.62, 5.57, 9.85], [6.48, 8.19, 7.89], [3.94, 10.02, 5.37], [5.84, 5.24, 7.38], [3.3, 1.45, 1.51], [9.54, 0.72, 10.45], [9.19, 3.17, 0.33], [8.95, 0.97, 5.51], [3.22, 1.77, 4.3], [9.58, 6.89, 4.27], [0.34, 6.98, 6.97], [4.13, 5.92, 3.43], [1.54, 8.91, 5.59], [6.4, 7.23, 10.19], [1.85, 1.55, 9.89], [4.91, 2.97, 2.56], [4.65, 1.84, 9.72], [5.76, 5.35, 1.06], [8.07, 6.55, 1.81], [6.95, 7.59, 4.04], [8.41, 8.41, 6.23], [7.32, 9.67, 2.51], [5.0, 0.26, 3.03], [9.05, 3.78, 4.81], [3.51, 5.53, 8.49], [1.83, 5.31, 1.43], [7.34, 4.09, 2.73], [1.54, 6.51, 4.07], [10.27, 1.41, 8.09], [0.72, 4.47, 9.64], [1.36, 8.22, 1.39], [0.97, 2.71, 1.16], [4.83, 9.75, 9.23], [8.94, 8.03, 9.0], [10.25, 4.7, 2.35], [10.63, 9.64, 7.31], [8.43, 5.88, 7.23], [1.51, 3.82, 3.56], [3.72, 6.89, 0.3], [5.16, 0.79, 7.4]], "Si": [[7.47, 3.74, 4.32], [9.79, 0.49, 4.16], [4.27, 4.87, 7.28], [5.33, 6.89, 0.57], [0.98, 4.08, 2.04], [7.34, 8.21, 9.31], [1.88, 1.38, 0.77], [4.15, 1.61, 2.94], [0.49, 9.41, 0.74]], "Zr": [[10.23, 8.34, 5.67], [2.48, 3.42, 5.4], [2.74, 7.06, 2.28], [7.51, 4.39, 8.32], [5.15, 3.11, 0.53], [9.81, 2.66, 6.57], [6.89, 1.03, 6.17], [3.3, 1.52, 8.27], [1.44, 8.57, 8.11], [7.06, 7.01, 6.15], [5.43, 9.25, 3.83], [8.22, 0.31, 1.27], [9.41, 10.28, 8.83], [6.12, 0.41, 9.43], [8.12, 4.72, 0.84], [3.05, 7.35, 5.3], [10.51, 2.62, 9.79], [6.05, 5.92, 3.1], [10.18, 6.01, 8.62], [2.42, 5.47, 10.1], [10.64, 5.19, 4.32], [8.61, 8.16, 2.79], [4.75, 9.32, 7.19], [2.17, 0.1, 5.55]]}}, "density": {"method": "The volume that VASP's r²SCAN+rVV10 gave after the learned potential's quench.", "known_error": "It was 4% from the measured density (root mean square) in 45 oxide glasses and dense films.", "g_per_cm3": 4.67}, "thermal_conductivity": {"method": "Calculated by the harmonic theory of Allen and Feldman, in r²SCAN+rVV10 without spin, by our plane-wave PAW DFT code. That relaxed the cell's atoms again at its volume, to 0.003 eV/Å, and found its force constants by perturbation theory, at 500 eV and Γ. They were interpolated to 4×4×4 wavevectors, with the long-ranged forces of the Born charges. A mode's diffusivity sums its couplings to the others by the heat flux, and we gave that sum's delta function a Gaussian's standard deviation of 1.2 meV, which is four spacings of the lower half of the modes. The modes have Bose–Einstein statistics, and the structure is frozen at every temperature. Anharmonicity, the long free paths of sound waves, any electrons' heat and a film's interfaces are left out.", "known_error": "It usually reads low, and it failed its check on films. For about 55 bulk oxide glasses at room temperature, it gave a median 0.8 of the measured value, and 0.65 to 1.1 for eight in ten. About a quarter of those were measured as diffusivities, which we multiplied by our own heat capacities. For 19 oxide and nitride films the median was 0.8 too, but that range was 0.5 to 1.6, and it predicted the changes between one laboratory's films no better than assuming none. In–Zn and In–Ga–Zn oxides read 0.45 to 0.75, and no oxide of Hf or Zr could be checked. Other temperatures are nearly unchecked, and the cold values can be much lower still, as Si₃N₄'s was at 100 K.", "at_300_k_w_per_m_k": 0.919, "along_x_y_and_z_at_300_k_w_per_m_k": [0.928, 0.926, 0.904], "by_temperature_w_per_m_k": {"100 K": 0.452, "150 K": 0.636, "200 K": 0.765, "250 K": 0.855, "300 K": 0.919, "400 K": 1.0, "500 K": 1.05, "600 K": 1.07}}, "dielectric_response": {"method": "Perturbation theory in r²SCAN+rVV10 by our DFT code, on a shifted 2×2×2 mesh, with the ions' part from the harmonic modes at Γ. One soft mode can dominate that part in a cell.", "known_error": "These weren't themselves checked against measurements. In 356 oxide cells both constants were a median 2% above those of a method in VASP, whose static constant erred by about 25% against measured oxides. That one was 1.6 to 1.8 times too high for five of nine films with much La or Zr, and only 0.4 to 0.6 of the four highest measured constants, those of Nb₂O₅, SrTa₂O₆, LaLuO₃ and a bismuth borate.", "electronic_dielectric_constant": 4.0, "static_dielectric_constant": 18.0, "mean_born_charges_e": {"O": -2.33, "Si": 3.66, "Zr": 5.03}}, "run_times": ["r²SCAN+rVV10 relaxation, perturbation theory with a field and Allen–Feldman sums in our DFT code (99 atoms): 590 s on 16 vCPUs (AMD EPYC)."]}